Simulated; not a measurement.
{"fragment": "Al(N(CH3)2)(MeCp)", "formula": "AlC8H13N", "abbreviations": {"MeCp": "methylcyclopentadienyl, C6H7"}, "face": "D0₂₃-ZrAl₃(110)", "about": "Part of a network of reactions for the thermal atomic layer deposition of ZrAl3 on itself. The slab was cut from the crystal at rev-vdW-DF2's lattice (a = 4.007, c = 17.296 Å), and is 8.6 Å thick, with its lowest 57% of atoms held and Al outermost. In rev-vdW-DF2 it had the lowest surface energy of 26 endings of 5 low-index faces that aren't polar, each in its smallest cell, at chemical potentials midway between those of the film's equilibria with its two neighbouring solids. In rev-vdW-DF2's tests of this slab with Cl, CO and an adatom, a finer k-mesh than the energies' moved an energy of adsorption by up to 0.03 eV (1.9%), a wider cell (where the site was the same) by 0.01 eV (0.7%), and more held layers by 0.05 eV (3.6%), where the percentages are of those energies' mean size. The film is taken to be this form of the crystal, though it may grow in another, or be amorphous.", "method": "Plane-wave PAW DFT. rev-vdW-DF2 made the structures and vibrations, from starts that learned potentials proposed, and r²SCAN+rVV10, optB88-vdW and RPBE are single points on those structures. optB88-vdW is close kin to rev-vdW-DF2, so their agreement shows little, and RPBE has no dispersion, so it binds large fragments too weakly. A star marks what is adsorbed. Each fragment is alone in its cell on a clean face, where a film that grows is crowded and rough. Energies are electronic, with no zero-point energy unless they say so. The slab is Al110Zr30, with its lowest 80 atoms held, in a cell of 2.45 nm² by 25 Å, with a dipole correction. Its k-mesh is 2×2 shifted for structures and 2×2 shifted for energies, which are extrapolated from a Gaussian smearing of 0.2 eV. Each energy had a search for lower electronic states. rev-vdW-DF2's also tested for a magnet, and the other methods have spin only where it found one. Free molecules and solids were relaxed in rev-vdW-DF2 too, in cells and meshes of their own, and each method has one cutoff for them and the slab. Atoms count as bonded within 1.22 times the sum of their covalent radii plus 0.1 Å, and hollows of different stacking aren't told apart. Wavenumbers are with the slab held still, so by the reduced mass the stretch of a bond to one of its atoms is too low, by up to about half where that atom is much the lighter.", "search": "The learned potential PET-MAD relaxed 112 starts, which were made by docking it at random sites. It then tried 96 changes to the lowest. Another learned potential relaxed 144 more starts. DFT relaxed 4 of the proposed structures.", "known_errors": ["Against 9 binding energies of H, O and small molecules on Ru, Rh and Ir, derived from measurements, the mean absolute error was 0.33 eV (29% of the mean size) in rev-vdW-DF2, 0.49 (43%) in r²SCAN+rVV10, 0.33 (29%) in optB88-vdW and 0.29 (25%) in RPBE. In rev-vdW-DF2, all of them were too strong. RPBE's error is mostly that of NH₃ and two alkanes, which it binds too weakly or not at all. In rev-vdW-DF2, 7 differences between them of over 0.2 eV (0.61 on average) were 25% off, and 100% had the right sign. So rev-vdW-DF2 missed our pass mark (0.2 eV and 25%, with differences under 50% off and 85% right in sign). Trends between faces are barely tested. No measured case had a halogen, a precursor or a large ligand, or was on Mo or a compound.", "In all 26 whole reactions that were checked against tabulated enthalpies (of metal halides, carbonyls and RuO₄), all four methods put the way from the gaseous precursor to the film too far uphill, by a mean 1.6 to 1.9 eV a molecule (47% to 57% of the mean size). Their spread doesn't show this error, and how it's shared among the steps is unknown.", "A random 75 early fragments were searched again, about three times as hard and from another seed. In rev-vdW-DF2 that found a state over 0.1 eV lower (3% of a mean formation energy) in 6 of them, by at most 0.8 eV. The larger ones among them had had about 50 to 65 starts on PET-MAD, where later ones have 112."], "first_starts_that_became_something_else_on_PET-MAD": {"Al(N(CH3)2)* + (MeCp)*": 2}, "formation_energy_eV": {"reaction": "Al(solid) + 8 CH4(g) + NH3(g) → Al(N(CH3)2)(MeCp)* + 11 H2(g)", "rev-vdW-DF2": 5.7, "r²SCAN+rVV10": 6.69, "optB88-vdW": 5.52, "RPBE": 8.38, "range": "2.86 eV, 44% of their mean size (1.17 eV without RPBE)", "signs": "agree"}, "in_rev-vdW-DF2": {"bonded": "Al to 4 Al and 1 Zr; C to 1 Al; N to 1 Al", "bonds_to_the_slab_Å": {"Al1–Zr(s)": [2.75], "Al1–Al(s)": [2.79, 2.95, 3.0, 3.12], "C7–Al(s)": [2.44], "N19–Al(s)": [2.04]}, "own_bonds_Å": {"C2–C6": 1.49, "C6–C7": 1.44, "C7–C9": 1.41, "Al1–C11": 2.13, "C9–C11": 1.43, "Al1–C13": 2.52, "C6–C13": 1.4, "C11–C13": 1.46, "Al1–N19": 1.97, "C15–N19": 1.48, "N19–C20": 1.48}, "bader_charge_e": -0.7, "bader_charges_e": {"Al1": 1.0, "C2": 0.02, "C6": -0.03, "C7": -0.28, "C9": -0.09, "C11": -0.45, "C13": -0.16, "C15": 0.29, "N19": -1.51, "C20": 0.29}, "work_function_eV": {"clean": 4.21, "with_it": 3.77}, "d_band_centre_of_the_bonded_atoms_when_clean_eV": 1.24, "largest_move_of_a_slab_atom_Å": 0.21, "poses_and_their_eV_above_it_on_the_structures_mesh": [["Al to 4 Al and 1 Zr; C to 1 Al; N to 1 Al", 0.0], ["Al to 3 Al and 1 Zr; C to 1 Al; N to 1 Al", 0.06], ["Al to 3 Al and 1 Zr; C to 1 Al (×2); N to 1 Al", 0.37]], "structure_Å": "Al1 0.00 0.00 1.25; C2 2.50 3.15 3.11; H3 2.78 3.69 2.19; H4 3.30 2.42 3.34; H5 2.47 3.89 3.93; C6 1.18 2.47 2.97; C7 -0.03 3.10 2.50; H8 -0.14 4.17 2.33; C9 -1.09 2.17 2.62; H10 -2.14 2.36 2.39; C11 -0.56 0.93 3.08; H12 -1.16 0.15 3.55; C13 0.86 1.16 3.31; H14 1.56 0.44 3.74; C15 -0.82 -2.51 2.59; H16 -1.80 -2.27 2.14; H17 -0.70 -3.60 2.59; H18 -0.81 -2.16 3.64; N19 0.27 -1.87 1.81; C20 1.56 -2.17 2.45; H21 1.76 -3.26 2.44; H22 1.56 -1.85 3.51; H23 2.39 -1.66 1.93; Zr(s) 0.05 0.38 -1.47; Al(s) -0.05 2.89 0.07; Al(s) 2.37 1.37 0.02; Al(s) 0.18 -2.40 -0.16; Al(s) -2.37 -0.77 -0.34"}, "run_times": ["a search for a fragment's poses with the learned potential PET-MAD (163 atoms): 1,925 s on 16 vCPUs (AMD EPYC).", "relaxations with a learned potential, and not DFT (163 atoms): 57 s on one shared H100.", "rev-vdW-DF2 relaxation of a slab, 5 runs (140 to 163 atoms): 65 to 860 s each on 16 vCPUs (AMD EPYC, Intel Xeon).", "rev-vdW-DF2 single point on a slab, with a search for lower electronic states, 4 runs (140 to 163 atoms): 113 to 1,679 s each on 16 vCPUs (AMD EPYC, Intel Xeon).", "r²SCAN+rVV10 single point on a slab, with a search for lower electronic states, 2 runs (140 to 163 atoms): 155 to 339 s each on 16 vCPUs (AMD EPYC, Intel Xeon).", "optB88-vdW single point on a slab, with a search for lower electronic states, 2 runs (140 to 163 atoms): 55 to 63 s each on 16 vCPUs (AMD EPYC).", "RPBE single point on a slab, with a search for lower electronic states, 2 runs (140 to 163 atoms): 46 to 54 s each on 16 vCPUs (AMD EPYC).", "rev-vdW-DF2 force constants of an adsorbate by finite differences in the DFT code, 4 runs (163 atoms): 960 to 2,545 s each on 16 vCPUs (AMD EPYC)."]}